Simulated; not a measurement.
{"formula": "C17H19NO2", "space_group": "Cc", "property": "relaxed structure and formation energy", "method": {"name": "r²SCAN+rVV10", "program": "dft", "known_error": "On molecular and organic crystals with hydrogen in our tests, none with a Hubbard U, it put 14 formation energies 0.1 eV per atom below their measured enthalpies, and made volumes 5% too small, on average. Its competing phases and elements may have used any of our builds. Put on one zero, their energies agreed within 0.13 meV per atom in nine of ten, but about one magnetic run in fifty ended in another state."}, "notes": ["The hull is built from a list of measured and predicted phases of these elements, in the same method. Most of those were relaxed by a learned potential and then loosely by DFT, which in a few left the potential's cell as it was.", "The formation energy leaves out zero-point energy, which matters with so much hydrogen.", "The cohesive energy is relative to free atoms, and not to free molecules.", "An organic compound can lie far above the hull and still keep, since its bonds change only over high barriers.", "The groups are judged by their atoms' distances, and leave out bonds to metals.", "A label such as C1 counts that element's sites, in the structure's order.", "The formation energy is relative to graphite, H₂ molecules, O₂ molecules and N₂ molecules.", "Our list of phases has no other structure of this formula, so none was compared.", "In a crystal of molecules, the gap in r²SCAN+rVV10 was typically 35 to 45% narrower than by G₀W₀ in our tests."], "structure": {"cell": {"a": 17.458, "b": 9.089, "c": 11.357, "beta": 130.11}, "sites": [["C", "4a", 0, 0.004, 0], ["C", "4a", 0.0168, 0.4106, 0.8119], ["C", "4a", 0.068, 0.1363, 0.4169], ["C", "4a", 0.1031, 0.0484, 0.1445], ["C", "4a", 0.173, 0.0953, 0.5581], ["C", "4a", 0.2317, 0.3479, 0.2638], ["C", "4a", 0.233, 0.4653, 0.3434], ["C", "4a", 0.2779, 0.0832, 0.2576], ["C", "4a", 0.2823, 0.2175, 0.3408], ["C", "4a", 0.2848, 0.4537, 0.5009], ["C", "4a", 0.3164, 0.1712, 0.0869], ["C", "4a", 0.3371, 0.2093, 0.4992], ["C", "4a", 0.3376, 0.3261, 0.5788], ["C", "4a", 0.3478, 0.1027, 0.2227], ["C", "4a", 0.3859, 0.2024, 0.0674], ["C", "4a", 0.4477, 0.0604, 0.3322], ["C", "4a", 0.4857, 0.163, 0.18], ["H", "4a", 0.0384, 0.3099, 0.663], ["H", "4a", 0.0401, 0.0572, 0.3236], ["H", "4a", 0.0671, 0.2463, 0.3772], ["H", "4a", 0.0941, 0.4448, 0.8974], ["H", "4a", 0.0989, 0.1578, 0.1795], ["H", "4a", 0.1289, 0.0296, 0.738], ["H", "4a", 0.1802, 0.1657, 1.0012], ["H", "4a", 0.1886, 0.3557, 0.1404], ["H", "4a", 0.2023, 0.1794, 0.6482], ["H", "4a", 0.1928, 0.4342, 0.7832], ["H", "4a", 0.2218, 0.0933, 0.5296], ["H", "4a", 0.2841, 0.4557, 0.062], ["H", "4a", 0.3059, -0.01, 0.3378], ["H", "4a", 0.3608, 0.2578, 0.9633], ["H", "4a", 0.3773, 0.1088, 0.5602], ["H", "4a", 0.3774, 0.3163, 0.701], ["H", "4a", 0.448, 0.5013, 0.5224], ["H", "4a", 0.4713, 0.0045, 0.4355], ["H", "4a", 0.4718, 0.4151, 0.4079], ["O", "4a", 0.0019, 0.1384, 0.4494], ["O", "4a", 0.2193, 0.2086, 0.9726], ["N", "4a", 0.1743, 0.05, 0.1161]], "relaxed_in": "r²SCAN+rVV10", "before_relaxation": {"source": "a measured one from the Crystallography Open Database", "space_group": "Cc", "cell": {"a": 17.73, "b": 9.318, "c": 11.581, "beta": 130.67}, "sites": [["C", "4a", 0, 0.0029, 0], ["C", "4a", 0.0119, 0.4129, 0.8136], ["C", "4a", 0.0694, 0.1364, 0.4243], ["C", "4a", 0.102, 0.0469, 0.1449], ["C", "4a", 0.1727, 0.0949, 0.5657], ["C", "4a", 0.2303, 0.3443, 0.2619], ["C", "4a", 0.2316, 0.461, 0.3378], ["C", "4a", 0.2759, 0.084, 0.2597], ["C", "4a", 0.2788, 0.2174, 0.339], ["C", "4a", 0.2815, 0.4519, 0.491], ["C", "4a", 0.3145, 0.1691, 0.0926], ["C", "4a", 0.3313, 0.2117, 0.4946], ["C", "4a", 0.3322, 0.3289, 0.5705], ["C", "4a", 0.3448, 0.1032, 0.2252], ["C", "4a", 0.3825, 0.1979, 0.0731], ["C", "4a", 0.4442, 0.0603, 0.3338], ["C", "4a", 0.4814, 0.1573, 0.185], ["H", "4a", 0.0281, 0.3218, 0.6724], ["H", "4a", 0.046, 0.068, 0.3415], ["H", "4a", 0.0712, 0.2333, 0.391], ["H", "4a", 0.0791, 0.4428, 0.8885], ["H", "4a", 0.0984, 0.1435, 0.1767], ["H", "4a", 0.1249, 0.0216, 0.7274], ["H", "4a", 0.1826, 0.18, 0.9984], ["H", "4a", 0.1959, 0.3512, 0.1561], ["H", "4a", 0.1976, 0.1661, 0.647], ["H", "4a", 0.1981, 0.4529, 0.7839], ["H", "4a", 0.218, 0.0955, 0.5435], ["H", "4a", 0.2809, 0.469, 0.0421], ["H", "4a", 0.3013, 0.0014, 0.3316], ["H", "4a", 0.3615, 0.2452, 0.9837], ["H", "4a", 0.3669, 0.1272, 0.5498], ["H", "4a", 0.3677, 0.3237, 0.6767], ["H", "4a", 0.4525, 0.4964, 0.5179], ["H", "4a", 0.4657, 0.0118, 0.423], ["H", "4a", 0.4766, 0.4266, 0.4187], ["O", "4a", 0.0019, 0.1363, 0.4514], ["O", "4a", 0.2176, 0.2076, 0.9775], ["N", "4a", 0.1731, 0.0486, 0.1191]]}}, "values": {"formation_energy_eV_per_atom": -0.128, "energy_above_hull_meV_per_atom": 175, "cohesive_energy_eV_per_atom": 4.9, "band_gap_eV": 3.82, "gap_is_direct": true, "least_direct_gap_eV": 3.82, "density_g_per_cm3": 1.3, "volume_Å3_per_atom": 8.83, "magnetic_order": "none", "covalent_groups_of_non_metals_per_formula_unit": {"C17H19NO2": 1}, "dimensions_of_bonding": 0, "is_polar": true, "nearest_neighbours_Å": {"H–O": 1.0, "C–H": 1.08, "C–O": 1.36, "C–C": 1.39, "C–N": 1.47}, "neighbours": {"C1 and C3": "2 H at 1.09 to 1.10 Å (109° apart), 1 O at 1.42 Å and 1 C at 1.51 Å (O–C–C 111°)", "C2, C6, C7, C10, C12, C13, C15, C16 and C17": "1 H at 1.08 to 1.09 Å and 2 C at 1.39 to 1.40 Å (C–C–C 119 to 121°)", "C4 and C5": "2 H at 1.09 to 1.10 Å (108 to 109° apart), 1 N at 1.47 Å and 1 C at 1.51 Å (N–C–C 110 to 111°)", "C8": "1 H at 1.10 Å, 1 N at 1.48 Å and 2 C at 1.52 Å", "C9 and C14": "3 C at 1.39 to 1.52 Å", "C11": "1 O at 1.36 Å and 2 C at 1.40 and 1.41 Å", "H1, H2, H3, H4, H5, H6, H8, H9, H10, H11, H12, H13, H14, H15, H16, H17, H18 and H19": "1 C at 1.08 to 1.10 Å", "H7": "1 O at 1.00 Å, facing 1 N at 1.73 Å (O–H···N 150°)", "O1": "2 C at 1.42 Å (109° apart)", "O2": "1 H at 1.00 Å and 1 C at 1.36 Å", "N": "3 C (2 at 1.47 and 1 at 1.48 Å)"}, "lowest_mixture_of_other_formulas": [{"formula": "CH4", "space_group": "I-43m", "share_of_atoms": 0.385, "formation_energy_eV_per_atom": -0.258, "structure_is_from": "the Materials Project"}, {"formula": "C", "share_of_atoms": 0.359}, {"formula": "NH3·H2O", "space_group": "Pbca", "share_of_atoms": 0.179, "formation_energy_eV_per_atom": -0.675}, {"formula": "H2O", "space_group": "R-3", "share_of_atoms": 0.077, "formation_energy_eV_per_atom": -1.067, "structure_is_from": "the Materials Project"}], "energy_above_that_mixture_meV_per_atom": 175}, "measured": ["Measured at 173 K: a = 17.730 Å, b = 9.318 Å, c = 11.581 Å and β = 130.67° (Kumar et al., RSC Adv., 2016; COD 7226253). The relaxed volume is 5.0% smaller. In the measured cell, the relaxed fractional coordinates put every atom but H within 0.12 Å of its measured place, and every H within 0.27 Å. A measured place of H is often rough, above all where it was found with X-rays, which hardly see H and put it too near the atom that it is bonded to."], "notes_on_the_results": {"notes": ["DFT reaches this structure both by itself and after a learned potential has taken the relaxation's first steps. No distortion of lower symmetry was looked for, except any that an order of spins or orbitals brings, so the crystal may be unstable against one.", "Its volume ends 5% smaller than in the measured structure from which it began. The calculation leaves out thermal and zero-point expansion.", "The strongest bonds, judged by their lengths, form separate C₁₇H₁₉O₂N groups, and the shortest contact between those is H–O at 2.22 Å. Between atoms other than H it is C–O at 3.22 Å.", "No moments survive from a start with parallel spins.", "The band gap is direct, at a point near k = (0, 0.58, 0). Here k is in the reciprocal axes of the conventional cell."]}, "run_times": {"relaxation_and_ground_state": ["The learned potential PET-MAD, first guess at the structure, which DFT may not use (78 atoms): 45 s on 4 vCPUs (Intel Xeon).", "r²SCAN+rVV10 single point, 2 runs (78 atoms, 16 k-points, spin-polarised): 12 to 29 s each on 16 vCPUs.", "r²SCAN+rVV10 relaxation, 3 runs (78 atoms): from 20 s (72 k-points, 2 steps) to 55 s (16 k-points, 10 steps) on 16 vCPUs, summing to 97 s.", "r²SCAN+rVV10 single point with band energies, 3 runs (78 atoms, 16 k-points): from 21 s (bands at 60 k-points) to 38 s (bands at 30 k-points) on 16 vCPUs, summing to 80 s.", "Together these used 61 vCPU-minutes."]}}